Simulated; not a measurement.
{"formula": "KSrCoBr5", "space_group": "C2/c", "property": "magnetic ordering temperature, exchange couplings and magnons", "method": {"name": "r²SCAN+U+rVV10 (U = 2.3 eV on Co) fit to collinear orders' energies, with a classical Monte Carlo", "program": "The DFT code and UppASD 6.0.2", "known_error": "On oxides and fluorides with a U it was mostly too low, and came within a quarter of the measured ordering temperature for 7 of 9 in our first test but only 1 of 11 in a second, where it gave 0.1 to 2 times the measured one, and it was far too high for a ferromagnetic iodide."}, "notes": ["These values belong to the calculated collinear order, which may well not be the real one, and another order would have others.", "The couplings are from the energies of collinear orders, with the relaxed crystal held. 13 runs were made, in cells of up to 32 atoms. The k-meshes have 8 to 27 points.", "The Curie–Weiss temperature is much rougher than an ordering temperature, and can have the wrong sign where couplings compete.", "With the same couplings, quantum spins S would have mean-field and Curie–Weiss temperatures (S + 1)/S times as large as these classical ones.", "With a U the couplings and magnons may still be too strong. Classical spins order too low, which can hide that in the temperature.", "The remaining notes are on the crystal's structure and ground state.", "In our tests on five chlorides and bromides, the gap in r²SCAN with a U was up to 1.5 eV too narrow.", "r²SCAN+U+rVV10 can choose the wrong magnetic order, or give one to a crystal that really has none."], "caution": "Some of these results are doubtful; see the notes after them.", "values": {"neel_temperature_K": null}, "structure": {"cell": {"a": 9.408, "b": 12.619, "c": 10.285, "beta": 112.63}, "sites": [["K", "4e", 0, 0.3595, 0.25], ["Sr", "4a", 0, 0, 0], ["Co", "4e", 0, 0.6822, 0.25], ["Br", "4e", 0, 0.1086, 0.25], ["Br", "8f", 0.1364, 0.2103, 0.6414], ["Br", "8f", 0.1656, 0.4293, 0.9419]], "relaxed_in": "r²SCAN+U+rVV10 (U = 2.3 eV on Co)", "starting_structure": "a calculated one from the Alexandria database"}, "ground_state": {"method": "r²SCAN+U+rVV10", "program": "dft", "energy_above_hull_meV_per_atom": 66, "magnetic_order": "antiferromagnetic", "kind_of_order_is_decided_in_this_method": false}, "notes_on_the_results": {"notes": ["The fit is too poor for any of the figures below to be given as a value. Such a misfit comes from couplings of more than two spins, from orbitals that are filled differently in different orders, or from longer couplings than could be fitted.", "They are fitted to E = −Σ J e·e over pairs of unit vectors, so a positive J favours parallel spins. There are 5 couplings, out to 9.4 Å, which take in those of longer bonds. Of the couplings, 4 are too small to tell from none, and taken as none. The fit misses the energies by 0.06 meV per spin, where those energies span 0.44 meV per spin. The spins are Co 3.0 μB, by the orders' net moments.", "The chief couplings in meV, each with the first atom's number of such neighbours and how their spins lie: Co–Co −0.10 (4 at 7.87 Å, opposed).", "All of one atom's couplings add up to: Co +0.38 meV. In such a sum each counts as positive where it favours this order. In the model, parallel spins lie 0.38 meV per spin above this order, with the structure held.", "In the model this order is stable against every small turn, so no spiral, canting or other order lies lower.", "In a classical Monte Carlo (UppASD) it orders at 0.63 K, against 1.5 K in mean field. In one direction its order has next to no stiffness, since its layers or chains are hardly coupled or since couplings cancel, and a lone layer or chain of such spins never quite orders. So the Monte Carlo's figure is only an estimate: the temperature at which the order spreads across the finite sample that was simulated, or across one of its layers. Whether and where the real crystal orders would depend on its anisotropy and on quantum fluctuations, which are left out. The Curie–Weiss temperature is −1.5 K for these classical spins.", "Magnons, by UppASD's linear spin-wave theory without anisotropy: their band is 0.25 meV wide, and long waves travel at 0.24 km/s in the fastest direction. The long waves' speed in the slowest direction couldn't be settled.", "The remaining notes are on the crystal's structure and ground state.", "The magnetic order is undecided, since the lowest states are too close to rank with confidence.", "The gap depends on the order: in r²SCAN+U+rVV10 and on the same k-points, another state, with a net moment of 3.0 μB per formula unit, has a gap that is 0.07 eV narrower."]}, "run_times": {"this_property": ["r²SCAN+U+rVV10 single point, 13 runs (spin-polarised): from 12 s (16 atoms, 3×3×3 k-mesh) to 39 s (32 atoms, 12 k-points) on 16 vCPUs, summing to 4.9 min.", "UppASD, classical Heisenberg Monte Carlo temperature scan with the model's ground state and spin waves (4 spins and 8 couplings per cell, supercells of some thousands of spins): 35 s on 16 vCPUs (AMD EPYC).", "Together these used 88 vCPU-minutes."]}}